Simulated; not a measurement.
{"formula": "Ba3ZnSb2O9", "space_group": "P6_3/mmc", "property": "the electronic and static permittivities, Born charges and optical vibrations at Γ", "method": {"name": "the dielectric response, starting from the crystal as relaxed in PBE", "program": "our DFT code", "run_in": "PBE", "as_run": ["Our DFT code calculated the response to a field and the vibrations at Γ by perturbation theory in PBE, for the relaxed crystal."], "by_quantity": ["birefringence: PBE, of the electrons alone, at long wavelengths; in size", "refractive index: PBE, of the electrons alone, at long wavelengths"], "in_general": "Perturbation theory gives the electronic permittivity and, except in most magnets, the Born charges. Where it can't take the ground state's functional, another stands in. Harmonic vibrations give the ions' part. Against measurements, r²SCAN's electronic permittivity was typically 5% off (HSE06's 2%), at worst 31% high or 66% low, and the top frequency 3%. Across 120 crystals, r²SCAN's static permittivity was typically 4% off below 20, and 21% above. Our DFT code gives the electrons' response and force constants. A repeat uses VASP. Our own scripts take slopes where runs give only forces or Berry phases, impose symmetry and sum rules, find the modes, and apply Gonze and Lee's formulas."}, "notes": ["Our DFT code calculated the response to a field and the vibrations at Γ by perturbation theory in PBE, for the relaxed crystal."], "caution": "Some of these results are doubtful; see the notes after them.", "values": {"electronic_permittivity": 4.37, "static_permittivity": null, "refractive_index": 2.091, "birefringence": 0.044, "lowest_optical_vibration_at_Γ_in_cm⁻¹": -56, "highest_vibration_at_Γ_without_the_longitudinal_shift_in_cm⁻¹": 705, "highest_vibration_at_Γ_with_the_longitudinal_shift_in_cm⁻¹": 705}, "structure": {"cell": {"a": 5.922, "c": 14.69}, "sites": [["Ba", "2b", 0, 0, 0.25], ["Ba", "4f", "1/3", "2/3", 0.0868], ["Zn", "2a", 0, 0, 0], ["Sb", "4f", "1/3", "2/3", 0.652], ["O", "6h", 0.5176, 0.0352, 0.25], ["O", "12k", 0.169, 0.338, 0.5842]], "relaxed_in": "PBE", "starting_structure": "a measured one from the Crystallography Open Database"}, "notes_on_the_results": {"notes": ["Electronic permittivity ε∞, with the ions held: 4.31 in the plane of a and b and 4.49 along c, with a mean of 4.37. Well below the gap and above the vibrations, the mean gives a refractive index of 2.091, and the birefringence is 0.044, with the higher index for a field along c.", "Born charges in e, as means over directions: Ba1 +2.75, Ba2 +2.84, Zn +2.90, Sb +4.09 (principal values +3.72, +3.72 and +4.83), O1 −2.12 (principal values −2.60, −2.02 and −1.72), O2 −2.19 (principal values −2.96, −1.82 and −1.81).", "The static permittivity is too unsure to count as a result. A vibration at Γ is imaginary, at 56i cm⁻¹, so in PBE the crystal would distort, unless zero-point motion or heat holds it. The ions' response holds only at a minimum. Moving the atoms along the vibration at 56i cm⁻¹ would lower the space group to P6_3/m. As calculated, the static permittivity would be 25.8 in the plane of a and b and 33.5 along c, with a mean of 28.4.", "Optical vibrations at Γ, without the longitudinal shift, run from 56i to 705 cm⁻¹, and number 87. Other imaginary ones lie at 48i cm⁻¹. The lowest one's kinetic energy is 100% O, and the highest one's 94% O. With the field that a long polar wave brings, the polar vibrations reach 680 cm⁻¹ at most, so the highest frequency is still the 705 of one that isn't polar.", "By site, the lowest vibration's kinetic energy is 82% O2 and 18% O1."], "on_the_method": {"caveats": ["The static permittivity is too unsure to count as a result. A vibration at Γ is imaginary, at 56i cm⁻¹, so in PBE the crystal would distort, unless zero-point motion or heat holds it.", "Other imaginary ones lie at 48i cm⁻¹."]}}, "run_times": {"this_calculation": ["Our DFT code, PBE DFPT Γ-point phonons, permittivity and Born charges with their ground state (30 atoms, 50 k-points, 256-point k-mesh for the field's response in a reduced basis): 11 min on 16 vCPUs (AMD EPYC)."]}}